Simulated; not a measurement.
{"material": "amorphous SiO₂/largely crystalline HfO₂ with an oxide layer of 75% Be and 25% Th", "family": "dipole layers between amorphous silica and largely crystalline hafnia", "design": {"dopant": "Be", "codopant": "Th", "share": 25}, "added_cations_1e14_per_cm2": {"Be": 5.44, "Th": 1.81}, "method": "Learned potentials made this structure. NEP89 quenched the two films, and PET-MAD relaxed them, and then, with every mass set to 25 u, melted the middle of the stack at 5000 K, held it at 3200 K for 4.5 ps, cooled it to 1400 K in 9 ps and then to 100 K, and relaxed it. r²SCAN at 500 eV (PAW, Γ point, dipole correction) then relaxed it for up to 12 steps, towards 0.12 eV/Å. Atoms tagged 0 stayed where the potentials put them, and those tagged 2 moved as one body. The undoped stacks' and crystalline oxides' values were calculated beforehand in the DFT code, with the same PAW files. A threshold shift is the vacuum step of a blank, which is the same stack with a layer of HfO₂, less this stack's.", "check_against_measurements": "This method missed its check: for six elements, differences between mean shifts were 0.32 V off, where 0.25 was allowed and predicting no change gives 0.44. That supports a large change's direction, and not its size. The other quantities are unchecked. No measured shift was compared for Be. No measured shift was compared for Th.", "limits": "There is no silicon channel, gate metal or fixed charge, and the layer was put at the interface by hand. The potentials have no explicit long-range electrostatics. PET-MAD's energies favour large dipoles more than r²SCAN's do, so it probably exaggerates differences between layers. The slab's free faces can set its gap. The melt's height is fixed by an assumed volume for each oxide, which the added thickness mostly repeats.", "note": "This is one small glass. Its step scatters from glass to glass by 0.6 to 1.2 V, depending on the layer, so only the mean of many is a prediction. A state's shares are as the DFT code divides it among the atoms, and another division would give other shares.", "zero_of_the_shifts": "The blank only adds HfO₂ to HfO₂, which should shift nothing, yet its vacuum step lies 0.26 ± 0.05 V from that of the stack with no layer, for an unknown cause. So the zero of these shifts is unsure by about that much, and those from the blank were mostly more negative than the measured ones. This layer's mean shift is negative from the blank and positive from the stack with no layer, so the calculation doesn't show which way it moves a threshold.", "threshold_shift_of_all_cells_V": {"mean": -0.109, "standard_error": 0.065, "cells": 127, "mean_from_the_stack_with_no_layer": 0.157}, "r2SCAN": {"vacuum_step_hafnia_less_silica_eV": -1.789, "slab_gap_eV": 4.201, "highest_filled_state_shares": {"O": 0.93, "Si": 0.04, "Hf": 0.0, "Be": 0.03, "Th": 0.0}, "lowest_empty_state_shares": {"O": 0.4, "Si": 0.0, "Hf": 0.59, "Be": 0.0, "Th": 0.01}, "threshold_shift_V": 0.762, "largest_force_left_eV_per_angstrom": 0.076, "dopants": {"Be": {"effective_coordination_number": 3.48, "oxygen_bond_angstrom": 1.601, "share_of_its_oxygens_on_Si": 0.41, "share_of_its_oxygens_on_Hf": 0.65}, "Th": {"effective_coordination_number": 5.78, "oxygen_bond_angstrom": 2.37, "share_of_its_oxygens_on_Si": 0.4, "share_of_its_oxygens_on_Hf": 0.5}}, "Si_O_Si_bridges": 39, "oxygens_on_one_Si": 18, "O_O_bonds": 0}, "structure_from_the_learned_potentials": {"cell_angstrom": [10.5, 10.5, 28.0], "elements": "O Si O Si O O O O O O Si O Si O O O O Si O Si O O O Si O O Si O O O O Si Si Si O O Si O Si O O O O O O O Si Si Si O Si O Si Si O Si O O O O Si O Si Si O O O O O O Si O O Hf O O O O O O O Hf O O Hf O O Hf Hf Hf Hf O O O O O Hf O O O O O Hf O Hf Hf Hf O Hf O Hf Hf O O O Hf O Hf Hf O O O O Hf O O O O O O Hf O O Hf O O Hf O O Hf Hf O O O Be Be O O O O Be O O Be Th O Be O Be O Th O", "tags": "100011000101101101011011100110011111000111001110001001111000010000000100112112122211122211122211212112212121122112112112212212222112221121122211111111111111111111", "positions_angstrom": [[0.768, 2.574, 10.562], [8.499, 0.38, 6.358], [6.005, 5.307, 7.95], [9.253, 5.872, 6.893], [6.085, 2.202, 12.076], [6.855, 3.569, 9.91], [2.183, 1.842, 8.139], [8.112, 10.235, 7.801], [0.698, 2.908, 6.219], [6.476, 9.093, 9.481], [9.8, 2.844, 7.066], [0.324, 6.658, 10.213], [0.98, 1.576, 9.235], [5.594, 0.103, 7.332], [3.576, 3.959, 12.359], [7.854, 5.586, 12.748], [1.512, 9.627, 7.808], [7.419, 8.926, 10.813], [10.091, 1.973, 8.402], [9.275, 6.973, 9.753], [4.325, 4.257, 9.691], [7.318, 10.379, 5.346], [6.685, 1.105, 9.59], [4.036, 4.961, 11.151], [7.617, 10.205, 11.722], [7.854, 5.862, 6.061], [1.434, 7.113, 6.044], [8.605, 2.25, 11.264], [2.628, 8.187, 9.775], [1.994, 0.681, 5.778], [9.397, 4.352, 7.432], [10.168, 2.099, 11.658], [8.945, 6.314, 13.69], [2.348, 0.781, 15.01], [10.264, 0.451, 11.991], [7.462, 8.932, 15.383], [5.011, 2.874, 6.143], [5.503, 6.865, 5.843], [4.252, 7.87, 5.851], [8.092, 5.989, 10.294], [1.206, 8.472, 11.888], [1.18, 0.17, 9.966], [9.069, 6.907, 8.157], [4.816, 9.271, 5.135], [8.926, 8.457, 10.306], [2.771, 6.084, 11.214], [7.003, 6.168, 11.507], [2.5, 8.381, 8.199], [2.096, 2.129, 6.534], [8.59, 2.023, 6.336], [6.143, 9.842, 15.668], [5.71, 4.23, 5.562], [5.738, 3.947, 8.827], [1.728, 7.285, 10.791], [5.515, 5.544, 11.517], [7.044, 2.173, 10.76], [9.002, 7.952, 13.425], [1.685, 7.072, 7.663], [0.053, 6.23, 5.925], [9.991, 10.393, 6.052], [1.025, 9.971, 6.278], [6.719, 7.748, 11.664], [6.66, 10.376, 8.514], [6.28, 5.552, 6.349], [3.852, 8.416, 7.318], [5.303, 1.534, 5.261], [3.381, 3.003, 6.109], [5.571, 2.79, 7.688], [1.128, 8.597, 5.449], [0.076, 6.095, 13.536], [5.718, 0.02, 5.709], [2.946, 6.941, 5.358], [10.316, 3.237, 18.395], [2.985, 8.67, 16.042], [6.465, 9.206, 21.045], [10.223, 8.638, 18.287], [10.301, 5.931, 17.134], [6.463, 3.959, 21.046], [10.454, 2.915, 13.035], [8.216, 3.633, 22.857], [8.215, 8.885, 22.858], [4.713, 5.074, 21.34], [4.105, 3.681, 15.208], [5.079, 2.257, 17.876], [9.841, 1.331, 18.772], [9.964, 9.208, 21.042], [1.222, 1.191, 22.805], [8.214, 10.322, 21.332], [1.203, 4.432, 17.564], [3.076, 1.112, 18.51], [8.73, 9.277, 17.158], [9.967, 1.233, 20.851], [4.716, 1.191, 22.804], [2.961, 3.96, 21.047], [6.972, 3.275, 14.79], [0.45, 4.162, 15.602], [4.715, 10.321, 21.333], [2.144, 7.24, 14.946], [1.212, 3.631, 22.865], [6.219, 5.092, 16.893], [8.788, 0.265, 14.062], [6.464, 6.484, 20.855], [2.964, 7.737, 22.437], [8.292, 5.182, 19.158], [2.963, 2.484, 22.432], [4.47, 4.027, 17.167], [9.964, 2.487, 22.433], [1.233, 5.64, 19.224], [0.66, 8.078, 13.986], [1.21, 8.884, 22.859], [1.214, 5.072, 21.34], [9.793, 6.83, 18.782], [1.101, 1.778, 15.15], [2.966, 1.237, 20.845], [8.286, 10.421, 19.175], [3.238, 6.73, 18.778], [4.71, 3.631, 22.861], [6.45, 6.271, 18.584], [5.378, 2.37, 13.934], [9.967, 3.956, 21.046], [8.207, 1.194, 22.802], [2.983, 5.488, 17.166], [1.22, 6.444, 22.809], [1.213, 10.324, 21.332], [7.938, 7.55, 18.049], [2.969, 6.487, 20.852], [2.962, 9.212, 21.05], [9.964, 6.483, 20.855], [8.216, 6.443, 22.81], [2.45, 8.253, 17.849], [6.482, 1.093, 18.726], [6.462, 1.234, 20.846], [4.715, 8.881, 22.858], [6.465, 7.735, 22.437], [2.952, 0.365, 16.52], [7.969, 2.455, 18.77], [9.964, 7.739, 22.434], [8.584, 3.904, 16.662], [4.717, 5.075, 19.154], [6.462, 2.486, 22.43], [8.216, 5.073, 21.337], [4.714, 6.441, 22.814], [3.293, 1.604, 13.966], [4.672, 0.1, 19.237], [7.344, 4.526, 15.802], [8.788, 0.12, 12.539], [2.634, 2.982, 17.882], [1.235, 0.525, 19.077], [5.004, 7.573, 18.516], [8.48, 5.717, 15.131], [9.573, 5.086, 16.07], [9.987, 8.823, 15.495], [1.986, 9.768, 14.51], [8.658, 3.782, 18.273], [9.243, 2.199, 15.106], [4.879, 8.852, 15.679], [8.701, 9.143, 14.479], [5.859, 0.646, 14.75], [0.731, 9.97, 11.198], [6.679, 10.343, 17.148], [1.998, 3.773, 13.952], [9.421, 0.758, 16.868]]}, "structure_after_r2SCAN": {"cell_angstrom": [10.5, 10.5, 28.0], "elements": "O Si O Si O O O O O O Si O Si O O O O Si O Si O O O Si O O Si O O O O Si Si Si O O Si O Si O O O O O O O Si Si Si O Si O Si Si O Si O O O O Si O Si Si O O O O O O Si O O Hf O O O O O O O Hf O O Hf O O Hf Hf Hf Hf O O O O O Hf O O O O O Hf O Hf Hf Hf O Hf O Hf Hf O O O Hf O Hf Hf O O O O Hf O O O O O O Hf O O Hf O O Hf O O Hf Hf O O O Be Be O O O O Be O O Be Th O Be O Be O Th O", "tags": "100011000101101101011011100110011111000111001110001001111000010000000100112112122211122211122211212112212121122112112112212212222112221121122211111111111111111111", "positions_angstrom": [[0.805, 2.557, 10.562], [8.499, 0.38, 6.358], [6.005, 5.307, 7.95], [9.253, 5.872, 6.893], [6.18, 2.156, 12.102], [6.846, 3.565, 9.918], [2.183, 1.842, 8.139], [8.112, 10.235, 7.801], [0.698, 2.908, 6.219], [6.488, 9.093, 9.49], [9.8, 2.844, 7.066], [0.361, 6.656, 10.181], [0.981, 1.564, 9.227], [5.594, 0.103, 7.332], [3.586, 3.953, 12.271], [7.888, 5.522, 12.761], [1.512, 9.627, 7.808], [7.449, 8.916, 10.809], [10.091, 1.973, 8.402], [9.304, 6.965, 9.748], [4.327, 4.28, 9.657], [7.318, 10.379, 5.346], [6.709, 1.1, 9.592], [4.068, 4.984, 11.111], [7.674, 10.184, 11.728], [7.854, 5.862, 6.061], [1.434, 7.113, 6.044], [8.659, 2.272, 11.222], [2.653, 8.201, 9.768], [1.994, 0.681, 5.778], [9.397, 4.352, 7.432], [10.2, 2.07, 11.648], [9.1, 6.142, 13.639], [2.548, 0.597, 14.968], [10.291, 0.425, 11.974], [7.656, 8.67, 15.395], [5.011, 2.874, 6.143], [5.503, 6.865, 5.843], [4.252, 7.87, 5.851], [8.146, 5.972, 10.318], [1.247, 8.448, 11.871], [1.173, 0.152, 9.948], [9.069, 6.907, 8.157], [4.816, 9.271, 5.135], [8.952, 8.451, 10.293], [2.821, 6.108, 11.182], [7.05, 6.148, 11.524], [2.5, 8.381, 8.199], [2.096, 2.129, 6.534], [8.59, 2.023, 6.336], [6.356, 9.598, 15.688], [5.71, 4.23, 5.562], [5.738, 3.947, 8.827], [1.758, 7.281, 10.766], [5.548, 5.554, 11.496], [7.09, 2.168, 10.752], [9.165, 7.782, 13.405], [1.685, 7.072, 7.663], [0.053, 6.23, 5.925], [9.991, 10.393, 6.052], [1.025, 9.971, 6.278], [6.787, 7.73, 11.683], [6.66, 10.376, 8.514], [6.28, 5.552, 6.349], [3.852, 8.416, 7.318], [5.303, 1.534, 5.261], [3.381, 3.003, 6.109], [5.571, 2.79, 7.688], [1.128, 8.597, 5.449], [0.23, 5.92, 13.434], [5.718, 0.02, 5.709], [2.946, 6.941, 5.358], [10.626, 3.025, 18.364], [3.168, 8.479, 16.001], [6.779, 9.006, 21.024], [10.502, 8.443, 18.25], [10.577, 5.745, 17.112], [6.776, 3.76, 21.025], [10.528, 2.817, 13.057], [8.529, 3.434, 22.836], [8.528, 8.685, 22.837], [5.026, 4.874, 21.319], [4.378, 3.482, 15.17], [5.379, 2.053, 17.82], [10.146, 1.124, 18.751], [10.277, 9.008, 21.021], [1.535, 0.991, 22.784], [8.527, 10.123, 21.311], [1.495, 4.245, 17.536], [3.373, 0.914, 18.468], [8.979, 9.063, 17.15], [10.28, 1.033, 20.83], [5.029, 0.991, 22.783], [3.275, 3.761, 21.026], [7.211, 3.028, 14.849], [0.725, 4.0, 15.592], [5.029, 10.122, 21.312], [2.314, 7.057, 14.902], [1.526, 3.432, 22.844], [6.497, 4.893, 16.867], [8.931, 0.038, 14.082], [6.778, 6.284, 20.834], [3.277, 7.538, 22.416], [8.6, 4.966, 19.148], [3.277, 2.285, 22.411], [4.757, 3.829, 17.125], [10.278, 2.287, 22.412], [1.535, 5.439, 19.2], [0.826, 7.902, 13.95], [1.523, 8.685, 22.838], [1.528, 4.872, 21.318], [10.092, 6.639, 18.761], [1.297, 1.589, 15.099], [3.28, 1.038, 20.824], [8.576, 10.22, 19.158], [3.548, 6.529, 18.752], [5.023, 3.432, 22.84], [6.752, 6.046, 18.569], [5.598, 2.141, 14.003], [10.281, 3.757, 21.025], [8.52, 0.995, 22.781], [3.281, 5.292, 17.14], [1.534, 6.244, 22.788], [1.526, 10.124, 21.31], [8.224, 7.337, 18.057], [3.282, 6.288, 20.831], [3.276, 9.012, 21.029], [10.277, 6.283, 20.834], [8.529, 6.243, 22.789], [2.739, 8.045, 17.832], [6.773, 0.906, 18.706], [6.776, 1.034, 20.825], [5.029, 8.681, 22.837], [6.778, 7.535, 22.416], [3.164, 0.175, 16.472], [8.28, 2.251, 18.757], [10.278, 7.54, 22.413], [8.868, 3.726, 16.663], [5.017, 4.854, 19.132], [6.776, 2.286, 22.409], [8.53, 4.873, 21.316], [5.028, 6.241, 22.793], [3.509, 1.426, 13.948], [4.971, -0.08, 19.219], [7.619, 4.312, 15.806], [8.868, -0.008, 12.559], [2.924, 2.783, 17.852], [1.547, 0.322, 19.06], [5.317, 7.358, 18.55], [8.737, 5.481, 15.084], [9.852, 4.892, 16.039], [10.186, 8.621, 15.472], [2.159, 9.594, 14.465], [8.968, 3.576, 18.261], [9.453, 1.976, 15.128], [5.076, 8.625, 15.737], [8.877, 8.937, 14.48], [6.052, 0.384, 14.755], [0.753, 9.944, 11.184], [6.945, 10.151, 17.129], [2.171, 3.605, 13.904], [9.711, 0.531, 16.868]]}, "run_times": ["melt and quench of 2 cells with the learned potential PET-MAD, 64 runs (162 atoms): 2,350 to 7,315 s each on 4 vCPUs (AMD EPYC, Intel Xeon).", "r²SCAN relaxation, 128 runs (162 atoms): 141 to 1,270 s each on 16 vCPUs (AMD EPYC, Intel Xeon).", "HSE06 single point, 4 runs (162 atoms): 645 to 1,052 s each on 16 vCPUs (AMD EPYC, Intel Xeon)."]}